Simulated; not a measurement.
{"formula": "Li2In2GeSe6", "space_group": "Cc", "property": "an insulator's optical gap, which is its quasiparticle gap less the exciton's binding", "method": {"name": "G₀W₀ with the Wannier–Mott model, starting from the crystal as relaxed in r²SCAN+rVV10", "program": "dft", "as_run": ["Optical gap by G₀W₀, with the Wannier–Mott model in place of the Bethe–Salpeter equation, in the DFT code, from r²SCAN's states on its structure from r²SCAN+rVV10. Spin–orbit coupling, phonons and the ions' screening are left out."], "by_quantity": ["optical gap: G₀W₀ and the Wannier–Mott model, for the lowest exciton, which may be dark or indirect; with the binding by the Wannier–Mott model"], "in_general": "The lowest singlet exciton's binding energy is taken off G₀W₀'s gap from r²SCAN, which copper can make 1 eV too low. Spin–orbit coupling, phonons and the ions' screening are left out. The result missed 45 measured optical gaps above 3 eV by 0.4 eV on average, against HSE06's 0.8. It was 0.3 eV too high in d⁰ and f⁰ oxides under 5 eV, probably partly because our basis is incomplete, and averaged 0.3 too low above 5 eV. The DFT code calculates the quasiparticle levels and solves the equation. Our own scripts extrapolate both in k-points and basis, subtract the binding from the gap, and use the Wannier–Mott formula for an exciton that is too wide.", "caveats": ["No parameter was fitted to measurement, but r²SCAN is G₀W₀'s usual start here because it came nearest to measured gaps in tests, which may have included this crystal."]}, "notes": ["Optical gap by G₀W₀, with the Wannier–Mott model in place of the Bethe–Salpeter equation, in the DFT code, from r²SCAN's states on its structure from r²SCAN+rVV10. Spin–orbit coupling, phonons and the ions' screening are left out."], "caution": "Some of these results are doubtful; see the notes after them.", "values": {"optical_gap_by_G₀W₀_and_the_Wannier–Mott_model_in_eV": "2.62 (with the binding by the Wannier–Mott model)", "energy_of_the_lowest_direct_exciton_by_G₀W₀_and_the_Wannier–Mott_model_in_eV": 2.62, "excess_of_the_least_direct_gap_over_the_band_gap_by_G₀W₀_before_the_exciton_in_eV": 0, "binding_energy_of_the_exciton_that_the_optical_gap_counts_in_eV": "0.09 (by the Wannier–Mott model)", "band_gap_by_G₀W₀_before_the_exciton_in_eV": 2.71, "is_found_to_have_a_dark_or_weak_lowest_exciton_with_no_bright_line_within_0.4_eV_(counted_as_no_if_its_brightness_isn't_calculated)": false}, "structure": {"cell": {"a": 12.762, "b": 7.449, "c": 12.694, "beta": 110.04}, "sites": [["Li", "4a", 0, 0.1005, 0], ["Li", "4a", 0.211, 0.2947, 0.6676], ["In", "4a", 0.0234, 0.4068, 0.3142], ["In", "4a", 0.3458, 0.0702, 0.0102], ["Ge", "4a", 0.275, 0.2336, 0.2517], ["Se", "4a", 0.0182, 0.2549, 0.4971], ["Se", "4a", 0.1965, 0.2623, 0.0577], ["Se", "4a", 0.2031, 0.9775, 0.3061], ["Se", "4a", 0.2299, 0.4859, 0.3371], ["Se", "4a", 0.3972, 0.2301, 0.6235], ["Se", "4a", 0.4684, 0.2491, 0.3031]], "relaxed_in": "r²SCAN+rVV10", "starting_structure": "a measured one from the Crystallography Open Database"}, "notes_on_the_results": {"notes": ["Band gap by G₀W₀: 2.71 eV, direct, at Γ.", "The exciton is too wide for the equation's k-meshes, so its binding there isn't settled. The Wannier–Mott model stands in, with r²SCAN's masses and an electronic permittivity of 5.89 by perturbation theory. It gives a binding energy of 0.09 eV. The exciton's brightness isn't calculated.", "Optical gap: 2.62 eV, with a numerical error of about 0.08 eV.", "Spin–orbit coupling narrows r²SCAN's gap by 0.06 eV, which isn't included."], "on_the_method": {"caveats": ["The exciton is too wide for the equation's k-meshes, so its binding there isn't settled. The Wannier–Mott model stands in, with r²SCAN's masses and an electronic permittivity of 5.89 by perturbation theory. It gives a binding energy of 0.09 eV."], "uncertainty_of_the_calculation": {"optical gap": "0.08 eV"}}}, "run_times": {"this_calculation": ["G₀W₀@r²SCAN quasiparticle energies with their ground state, 2 runs (22 atoms): 22 s (4 k-points, 1,429 bands, 100 eV screening cutoff) and 31 s (1 k-point, 2,886 bands, 165 eV screening cutoff) on 16 vCPUs.", "G₀W₀@r²SCAN quasiparticle energies with their ground state, 2 runs (22 atoms): 65 s (15 k-points, 1,429 bands, 100 eV screening cutoff) and 2.4 min (1 k-point, 5,554 bands, 260 eV screening cutoff) on 60 vCPUs (AMD EPYC).", "G₀W₀@r²SCAN quasiparticle energies with their ground state, 2 runs (22 atoms, 1 k-point): 20 s (1,429 bands, 100 eV screening cutoff) and 56 s (1,543 bands, 105 eV screening cutoff) on 4 vCPUs (AMD EPYC).", "r²SCAN+rVV10 single point with band energies (22 atoms, 18 k-points, bands at 5 k-points): 9 s on 16 vCPUs (AMD EPYC).", "r²SCAN single point (22 atoms, 18 k-points): 15 s on 4 vCPUs (AMD EPYC).", "r²SCAN single point (22 atoms, 75 k-points): 26 s on 16 vCPUs (Intel Xeon).", "r²SCAN single point with band energies, 4 runs (22 atoms): from 19 s (18 k-points, bands at 15 k-points) to 52 s (75 k-points, bands at 53 k-points) on 16 vCPUs (Intel Xeon), summing to 2.3 min.", "r²SCAN single point with band energies, 2 runs (22 atoms, 18 k-points): 15 s (bands at 1 k-point) and 19 s (bands at 5 k-points) on 4 vCPUs (AMD EPYC).", "r²SCAN DFPT permittivity and Born charges with their ground state (22 atoms, 50 k-points, 256-point k-mesh for the field's response in a reduced basis): 9.8 min on 16 vCPUs (AMD EPYC).", "BSE@r²SCAN singlet and triplet excitons with their ground state and RPA screening, 3 runs (22 atoms, 12 valence and 3 conduction bands, 455 empty bands in the screening, 50 eV screening cutoff): from 4.4 min (18 k-points) to 13 min (32 k-points) on 16 vCPUs (Intel Xeon), summing to 23 min.", "r²SCAN+SOC single point with band energies (22 atoms, 18 k-points, with a search for the band edges over many further k-points): 52 s on 16 vCPUs (Intel Xeon).", "Together these used 14 vCPU-hours."]}}